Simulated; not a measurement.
{"formula": "CsAgO2", "space_group": "Cmcm", "property": "electric field gradients and quadrupole couplings", "method": {"name": "r²SCAN", "program": "dft", "known_error": "In our tests on 74 crystals, 83 quadrupole couplings of various elements lay typically 10% from the measured ones, and within 25% four times in five, though small ones can be far off."}, "notes": ["The gradients are for atoms at rest. Vzz is the tensor's principal value of largest size. A coupling is the size of eQVzz/h, for the isotope's tabulated quadrupole moment Q (Stone, IAEA, INDC(NDS)-0833, 2021).", "The remaining notes are on the crystal's structure and ground state.", "In our tests on oxides and fluorides of Cu or Ag that is beyond divalent, the gap in r²SCAN was typically 45 to 65% narrower than HSE06's, which may itself be too wide."], "structure": {"cell": {"a": 5.099, "b": 12.719, "c": 5.965}, "sites": [["Cs", "4c", 0, 0.1956, 0.25], ["Ag", "4c", 0, 0.4976, 0.25], ["O", "8f", 0, 0.395, 0.5048]], "relaxed_in": "r²SCAN", "starting_structure": "a calculated one from the Materials Project"}, "values": {"sites": {"Cs": {"Vzz_1e21_V_per_m2": 4.28, "asymmetry": 0.24, "isotope": "133Cs", "quadrupole_coupling_size_MHz": 0.355, "highest_NQR_line_MHz": 0.076}, "Ag": {"Vzz_1e21_V_per_m2": 3.33, "asymmetry": 0.78}, "O": {"Vzz_1e21_V_per_m2": -13.2, "asymmetry": 0.16, "Vzz_axis": "along a", "isotope": "17O", "quadrupole_coupling_size_MHz": 8.19, "highest_NQR_line_MHz": 2.45}}}, "ground_state": {"method": "r²SCAN", "program": "dft", "energy_above_hull_meV_per_atom": 0, "magnetic_order": "none"}, "notes_on_the_results": {"notes": ["By Löwdin's projections, O's p orbital along the axis of Vzz holds 1.86 electrons, and the two across it 1.53 each on average. These counts move charge from anions to cations, so they compare only between sites with like neighbours, and to about 0.03 electron. In our tests such counts followed large changes of a gradient, but not always those of about 10%."]}, "run_times": {"this_property": ["r²SCAN single point with electric field gradients (8 atoms, 200 k-points): 21 s on 4 vCPUs (Intel Xeon).", "r²SCAN single point (8 atoms, 200 k-points): 28 s on 4 vCPUs (Intel Xeon).", "Together these used 3.3 vCPU-minutes."]}}